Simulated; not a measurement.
{"formula": "AgNiIrF6", "space_group": "P-31c", "property": "dielectric response", "method": {"name": "r²SCAN+U (U = 2.4 eV on Ni) finite displacements for the vibrations and the Born charges, by forces and Berry phases, and HSE06 perturbation theory for the electronic permittivity, at 0 K, in its magnetic order", "program": "dft", "known_error": "In our tests of this method on magnetic insulators in which HSE06 gave a value, most of them with a U, the electronic permittivity was typically 5% from the measured one (12 crystals, whose mean errors reached 10%), and the static one typically 7% (15, many measured at room temperature, whose mean errors reached 21%)."}, "notes": ["Perturbation theory here doesn't take r²SCAN with spin, so the electronic permittivity is HSE06's, on the same structure.", "The indices and the reflectance, at normal incidence, hold well below the gap and above the vibrations, and the polarisability is by Clausius and Mossotti's relation. A single permittivity is a mean over directions, and the single index and the reflectance follow from the mean electronic permittivity. The principal indices are listed lowest first, and the birefringence is their spread.", "Tensors have x along a and y in the plane of a and b, and a Born tensor is that of the atom at its site's listed position, with a row for each direction of the field.", "The listed frequencies are harmonic, at Γ and transverse, with each degenerate set given once. Stability away from Γ wasn't calculated.", "The values leave out spin–orbit coupling.", "The remaining notes are on the crystal's structure and ground state.", "In our tests on five chlorides and bromides, the gap in r²SCAN with a U was up to 1.5 eV too narrow. We have tested no fluoride, whose gap may be several eV too narrow.", "With spin–orbit coupling a gap in r²SCAN+U is usually too narrow, so it needn't be nearer the real one than the gap without.", "r²SCAN+U can choose the wrong magnetic order, or give one to a crystal that really has none."], "caution": "The crystal's structure or ground state is in some doubt; see the notes after the results.", "structure": {"cell": {"a": 5.334, "c": 10.361}, "sites": [["Ag", "2b", 0, 0, 0], ["Ni", "2c", "1/3", "2/3", 0.25], ["Ir", "2d", "2/3", "1/3", 0.25], ["F", "12i", -0.0001, 0.3557, 0.6482]], "relaxed_in": "r²SCAN+U (U = 2.4 eV on Ni)", "starting_structure": "a calculated one from the Alexandria database"}, "values": {"static_permittivity": 4.82, "electronic_permittivity": 2.57, "ionic_permittivity": 2.26, "refractive_index": 1.6, "principal_refractive_indices": [1.549, 1.627, 1.627], "birefringence": 0.079, "reflectance_below_the_gap": 0.053, "electronic_polarisability_Å3_per_formula_unit": 10.4, "static_permittivity_tensor": [[5.11, 0, 0], [0, 5.11, 0], [0, 0, 4.26]], "electronic_permittivity_tensor": [[2.65, 0, 0], [0, 2.65, 0], [0, 0, 2.4]], "born_charges_e": [{"site": "Ag", "mean": 1.43, "tensor": [[1.32, -0.04, 0], [0.04, 1.32, 0], [0, 0, 1.65]]}, {"site": "Ni", "mean": 2.11, "tensor": [[2.47, 0, 0], [0, 2.47, 0], [0, 0, 1.38]]}, {"site": "Ir", "mean": 2.57, "tensor": [[2.93, 0, 0], [0, 2.93, 0], [0, 0, 1.86]]}, {"site": "F", "mean": -1.02, "tensor": [[-1.11, -0.37, 0.01], [-0.42, -1.13, -0.48], [-0.04, -0.5, -0.82]]}], "infrared_active_frequencies_cm-1": [75, 89, 90, 155, 159, 183, 191, 228, 316, 348, 392, 468, 481, 497], "permittivity_that_each_adds": [0.01, 0.39, 0.66, 0.0, 0.0, 0.03, 0.06, 0.06, 0.0, 0.04, 0.46, 0.39, 0.16, 0.0], "other_optical_frequencies_cm-1": [41, 58, 113, 154, 158, 181, 194, 206, 209, 226, 308, 354, 386, 419, 420, 461, 492, 525, 525, 528], "highest_polar_longitudinal_frequency_cm-1": 538}, "ground_state": {"method": "r²SCAN+U", "program": "dft", "energy_above_hull_meV_per_atom": 51, "magnetic_order": "antiferromagnetic", "kind_of_order_is_decided_in_this_method": false}, "notes_on_the_results": {"notes": ["Of the 2.26 that the ions add to the mean permittivity, 0.66 comes from the vibration at 90 cm⁻¹ (kinetic energy 76% Ag and 13% Ir), 0.46 from that at 392 cm⁻¹ (73% F and 25% Ni) and 0.39 from that at 89 cm⁻¹ (58% Ag, 29% F and 13% Ir). The polar vibrations' mean frequency, weighted by what each adds and taken over inverse squares, is 127 cm⁻¹.", "The lowest optical vibration's kinetic energy is 54% Ir, 31% F and 15% Ni, and the highest one's 82% F and 14% Ir.", "The structure's symmetry forbids piezoelectricity.", "For comparison, the crystal was relaxed again and calculated wholly in PBEsol, with a U of 6.2 eV on Ni. Its volume there is 0.4% smaller. Its gap on the k-mesh is then 1.54 eV. That gives a mean electronic permittivity of 3.09 and a static one of 5.52, with the lowest vibration at 38 cm⁻¹. That relaxation, and any run in PBEsol with phonons or Berry phases, count in this record's times, but not in its values.", "The remaining notes are on the crystal's structure and ground state.", "The magnetic order is undecided, since the lowest states are too close to rank with confidence.", "The gap depends on the order: in r²SCAN+U and on the same k-points, another state, with a net moment of 2.0 μB per formula unit, has a gap that is 0.05 eV narrower."]}, "run_times": {"this_property": ["r²SCAN+U finite-difference Γ-point phonons with their ground state (18 atoms, 75 k-points, spin-polarised): 5.9 min on 16 vCPUs (Intel Xeon).", "r²SCAN+U single point with Berry-phase polarisation (18 atoms, 108 k-points, spin-polarised): 40 s on 4 vCPUs (Intel Xeon).", "r²SCAN+U single point with Berry-phase polarisation, 9 runs (18 atoms, 108 k-points, spin-polarised): 25 to 95 s each on 16 vCPUs, summing to 7.5 min.", "HSE06 single point (18 atoms, 32 k-points, spin-polarised): 58 s on 16 vCPUs (Intel Xeon).", "HSE06 DFPT permittivity and Born charges with their ground state (18 atoms, 32 k-points, further k-points of its own for the field's response, spin-polarised): 7.4 min on 32 vCPUs (Intel Xeon).", "PBEsol+U single point, 2 runs (18 atoms, spin-polarised): 19 s (48 k-points) and 31 s (196 k-points) on 4 vCPUs (AMD EPYC).", "PBEsol+U relaxation (18 atoms, 48 k-points, spin-polarised, 5 steps): 27 s on 4 vCPUs (AMD EPYC).", "PBEsol+U single point with band energies (18 atoms, 196 k-points, bands at 35 k-points, spin-polarised): 21 s on 16 vCPUs (AMD EPYC).", "PBEsol+U single point with band energies (18 atoms, 196 k-points, bands at 3 k-points, spin-polarised): 36 s on 4 vCPUs (AMD EPYC).", "PBEsol+U DFPT Γ-point phonons, permittivity and Born charges with their ground state (18 atoms, 75 k-points, further k-points of its own for the field's response, spin-polarised): 2.5 min on 16 vCPUs (Intel Xeon).", "Together these used 8.7 vCPU-hours."]}}